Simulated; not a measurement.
{"film": "amorphous In–Zn oxide (In:Zn = 1:2)", "defect": "one H in an oxygen vacancy", "method": "Plane-wave PAW DFT in VASP 6.6.1, with the potentials In_d, Ga_d_GW, Zn, O and H, at 450 eV, in a periodic amorphous cell of about 72 metal atoms, made self-consistent at the one k-point (¼, ¼, ¼). Each run begins with a rough one in PBEsol, which in a charged cell gives a BRMIX warning, as it starts from neutral atoms. Every run is a single point at a structure that r²SCAN relaxed in our DFT code, in a cell that a learned potential had quenched. A defect's structure is a minimum from a search about one site. It needn't be the lowest there, nor its charge the stable one. The cell has one defect for about 100 O, and a uniform background cancels any charge. Its O are matched to the perfect film's by the least movement, which also names any vacant site, and a distance from the defect is from the nearest of that site and its H. r²SCAN and LAK are meta-GGAs, and HSE06 is a screened hybrid. A hyperfine coupling, as ESR or ENDOR sees it, is between the cell's one unpaired electron and a nucleus, with the atoms at rest, scalar relativity and no spin–orbit coupling. It has an isotropic (Fermi contact) part and a dipolar one, and its principal values include both. The core's polarisation is included for O, and left out for the metals. The nuclear g-factors are 5.586 for ¹H, −0.758 for ¹⁷O, 1.231 for ¹¹⁵In, 1.344 for ⁶⁹Ga and 0.350 for ⁶⁷Zn, from PySCF's table. An atom's spin is that within its own sphere, so the atoms' spins add up to less than one, and H's small sphere holds only about 37% of a neutral H atom's. The spread is the share of the atoms over which the spin lies, by the participation ratio of their spins' sizes. The pattern's standard deviation is that in field of all the ESR lines together, resolved splittings included, from the couplings of all the cell's In, Ga and H, taken as those isotopes, over all directions, at a g of 2 and in a much greater field. It isn't one line's width, and where one nucleus gives most of it, ESR may see separate lines. In, Ga and Zn count as bonded to O within 2.65, 2.35 and 2.5 Å, and to H within 2.45, 2.2 and 2.25, and H to O within 1.3.", "film's_making": "The film is modelled by 7 cubic, periodic and stoichiometric cells of 156 atoms, with no surface and no hydrogen of their own. A learned potential cooled each from a melt, at 10 K/ps from 1,900 to 700 K, at no pressure. 1 more of this film's cells was dropped for beginning to crystallise. r²SCAN relaxed the cells to zero pressure, though a cube keeps a shear stress of about 1 GPa, and aged them: it put a vacancy (neutral, and +2) or a proton at each O, or a hydride beside each metal atom, relaxed, undid that and relaxed again, and kept any form that was over 0.04 eV lower with no O–O or metal–metal bond. A wider search can still find lower ones. A sputtered or ALD film isn't made so, and its structure may differ.", "known_errors": "Such a form is almost never the stable one, and many sites have none. Of about 2,100, 99% lay over the mean of the two neighbouring charges in HSE06, and a neutral H atom by 1.7 to 3.2 eV. In eight small radicals in r²SCAN, each element's largest principal values were on average within 3% of those of PySCF with all electrons. In another, whose spin lies in a p orbital of O, r²SCAN's isotropic part there was 50% too large, and HSE06's 4%. At a Zn with spin in its d shell, the core's term that is left out can exceed the isotropic coupling. In six defects' cells in r²SCAN, four k-points moved the largest isotropic coupling by at most 3%, though in three the gap closed, so a larger cell, which wasn't tried, might not hold the electron so. LAK's and HSE06's values are at r²SCAN's structure, and would differ at their own. No second code has repeated a film.", "lab_check": "Against the largest principal values at ten nuclei, of interstitial Zn in ZnSe, H in CaF₂, muonium in MgO and the radicals ZnH, GaO and InO, HSE06's median miss was 5%, with eight within 30%, which passes our bars of 15% and three quarters. r²SCAN's was 5%, and LAK's 6%. But the only Ga and In among them, in GaO and InO, were 46 and 68% too small in HSE06, 30 and 44% in r²SCAN, and 10 and 12% in LAK. We found no measured coupling of a vacancy, or in a film.", "series": "Hyperfine couplings: single H atoms in oxygen vacancies in amorphous In–Zn oxide (In:Zn = 1:2)", "cell": {"name": "cell 4, site 141", "atoms_with_no_defect": "In24 Zn48 O84", "side_Å": 12.48, "film's_density_g/cm³": 6.17}, "charge": "0", "hydrogen_is": "H on metal", "metals_about_the_vacant_site_in_the_perfect_film": "InZn3", "atoms_within_4_Å_of_the_defect_or_described_below,_by_their_numbers_in_this_cell,_xyz_in_Å": "the vacant site: 0.45 0.44 2.66; H 155: 0.00 0.00 0.00; Zn 59: 1.68 0.21 -0.46; Zn 45: -0.49 0.09 4.19; In 4: -0.14 -1.53 1.04; Zn 54: 2.04 1.45 2.58; Zn 25: -0.62 1.98 2.19; O 76: -0.06 -1.60 3.13; In 12: -2.18 0.81 -0.50; O 89: -2.07 -0.51 1.17; O 149: 0.83 1.16 -2.00; O 94: 1.92 -1.61 0.34; O 112: 2.95 -0.25 2.81; O 84: -1.32 2.40 0.51; O 74: -2.09 1.45 3.44; O 143: 2.17 1.77 0.69; In 18: 2.01 -1.51 4.15; O 146: -2.08 -0.67 -1.97; Zn 47: 0.22 -0.52 -2.89; O 104: -0.14 1.68 5.34; O 99: 0.24 -2.28 -2.04; O 123: 0.73 -0.85 5.66; O 103: 2.32 3.06 3.68; O 126: -1.46 -3.05 0.31; Zn 33: 0.50 3.32 4.46; Zn 24: -1.75 -2.51 -1.59; Zn 43: 1.48 3.23 -0.48; O 92: -0.77 3.84 3.00; Zn 62: -1.79 -2.27 3.86; Zn 71: 1.77 -3.22 -0.81; O 79: 3.52 0.25 -1.39; O 150: -2.34 1.99 -2.37; O 90: -2.10 -0.89 5.30; In 20: -2.91 3.51 3.52", "about_this_form": ["In r²SCAN this form's highest filled level lies over the conduction edge or within 0.3 eV of it, so in a larger cell the band may take its electrons."], "electrons": "one more than O²⁻, OH⁻, H⁻ and H₂ need", "energy_over_the_mean_of_the_two_neighbouring_charges'_forms_in_HSE06_in_dft,_which_is_positive_if_this_form_is_never_the_stable_one_eV": 1.32, "spin's_spread": {"r²SCAN": 0.077, "LAK": 0.07, "HSE06": 0.064}, "atom_with_the_most_spin_in_its_sphere": {"r²SCAN": "Zn 25", "LAK": "Zn 25", "HSE06": "Zn 25"}, "nuclei,_which_are_any_H_and_the_atoms_with_the_most_spin_or_contact_density": [{"nucleus": "¹H of atom 155", "neighbours_(and_how_many_O_each_metal_has)": "Zn at 1.76 Å (4 O), In at 1.86 Å (4 O), In at 2.38 Å (5 O); nearest O at 2.43 and 2.46 Å", "spin_in_s,_p_and_d": {"r²SCAN": "0.011 0.000 0.000", "LAK": "0.009 0.000 0.000", "HSE06": "0.009 0.000 0.000"}, "isotropic_coupling_MHz": {"r²SCAN": 42.0, "LAK": 35.8, "HSE06": 33.1}, "principal_values_MHz": {"r²SCAN": [40.6, 40.8, 44.8], "LAK": [34.3, 34.5, 38.6], "HSE06": [31.4, 31.5, 36.3]}}, {"nucleus": "⁶⁷Zn of atom 25", "neighbours": "O at 1.87, 2.00 and 2.03 Å; nearest metal Zn at 2.75 Å", "from_the_defect_Å": 1.94, "in_the_perfect_film": "O at 1.89, 1.93, 2.07, 2.12 and 2.40 Å; nearest metal Zn at 2.82 Å", "moved_from_there_Å": 0.28, "spin_in_s,_p_and_d": {"r²SCAN": "0.065 0.060 0.001", "LAK": "0.071 0.067 -0.002", "HSE06": "0.070 0.063 0.002"}, "isotropic_coupling_MHz": {"r²SCAN": 296, "LAK": 307, "HSE06": 309}, "principal_values_MHz": {"r²SCAN": [284, 287, 316], "LAK": [295, 297, 329], "HSE06": [297, 300, 331]}}, {"nucleus": "⁶⁷Zn of atom 54", "neighbours": "O at 1.92, 1.94 and 1.97 Å; nearest metal Zn at 2.75 Å", "from_the_defect_Å": 1.89, "in_the_perfect_film": "O at 1.95, 1.96, 1.98 and 1.98 Å; nearest metal Zn at 3.06 Å", "moved_from_there_Å": 0.19, "spin_in_s,_p_and_d": {"r²SCAN": "0.026 0.040 0.015", "LAK": "0.026 0.043 0.014", "HSE06": "0.030 0.043 0.014"}, "isotropic_coupling_MHz": {"r²SCAN": 116, "LAK": 110, "HSE06": 127}, "principal_values_MHz": {"r²SCAN": [106, 108, 133], "LAK": [99, 101, 130], "HSE06": [117, 119, 146]}}, {"nucleus": "¹⁷O of atom 74", "neighbours_(and_how_many_O_each_metal_has)": "Zn at 2.00 Å (3 O), In at 2.14 Å (5 O), In at 2.22 Å (5 O), Zn at 2.23 Å (5 O), Zn at 2.24 Å (5 O)", "from_the_defect_Å": 2.85, "in_the_perfect_film": "Zn at 2.07 Å (5 O), Zn at 2.12 Å (4 O), In at 2.14 Å (5 O), In at 2.16 Å (5 O), Zn at 2.31 Å (5 O)", "moved_from_there_Å": 0.15, "spin_in_s,_p_and_d": {"r²SCAN": "0.004 0.040 0.000", "LAK": "0.004 0.042 0.000", "HSE06": "0.005 0.039 0.000"}, "isotropic_coupling_MHz": {"r²SCAN": -37.0, "LAK": -37.4, "HSE06": -39.0}, "principal_values_MHz": {"r²SCAN": [-28.9, -29.0, -53.0], "LAK": [-29.5, -29.7, -52.9], "HSE06": [-30.9, -31.1, -55.1]}}, {"nucleus": "¹⁷O of atom 104", "neighbours_(and_how_many_O_each_metal_has)": "Zn at 1.95 Å (5 O), Zn at 1.97 Å (4 O), Zn at 2.00 Å (5 O), In at 2.14 Å (6 O)", "from_the_defect_Å": 3.02, "in_the_perfect_film": "Zn at 1.93 Å (4 O), Zn at 1.97 Å (4 O), Zn at 2.03 Å (5 O), In at 2.11 Å (6 O)", "moved_from_there_Å": 0.12, "spin_in_s,_p_and_d": {"r²SCAN": "0.004 0.034 0.000", "LAK": "0.004 0.035 0.000", "HSE06": "0.004 0.032 0.000"}, "isotropic_coupling_MHz": {"r²SCAN": -32.0, "LAK": -32.4, "HSE06": -33.7}, "principal_values_MHz": {"r²SCAN": [-25.3, -25.4, -45.4], "LAK": [-25.9, -26.0, -45.4], "HSE06": [-27.0, -27.1, -47.1]}}, {"nucleus": "⁶⁷Zn of atom 45", "neighbours": "O at 2.00, 2.03, 2.13, 2.18 and 2.23 Å; nearest metal Zn at 2.59 Å", "from_the_defect_Å": 1.83, "in_the_perfect_film": "O at 1.93, 2.03, 2.07, 2.12 and 2.31 Å; nearest metal Zn at 2.54 Å", "moved_from_there_Å": 0.12, "spin_in_s,_p_and_d": {"r²SCAN": "0.006 0.009 0.014", "LAK": "0.005 0.009 0.014", "HSE06": "0.008 0.011 0.012"}, "isotropic_coupling_MHz": {"r²SCAN": 28.1, "LAK": 20.7, "HSE06": 33.2}, "principal_values_MHz": {"r²SCAN": [23.1, 26.7, 34.6], "LAK": [15.4, 18.9, 27.9], "HSE06": [28.3, 31.3, 40.0]}}, {"nucleus": "¹¹⁵In of atom 20", "neighbours": "O at 2.05, 2.11, 2.13, 2.22 and 2.24 Å; nearest metal Zn at 3.06 Å", "from_the_defect_Å": 4.64, "in_the_perfect_film": "O at 2.05, 2.14, 2.14, 2.16 and 2.23 Å; nearest metal Zn at 2.98 Å", "moved_from_there_Å": 0.07, "spin_in_s,_p_and_d": {"r²SCAN": "0.004 0.000 0.000", "LAK": "0.003 0.000 0.000", "HSE06": "0.004 0.000 0.000"}, "isotropic_coupling_MHz": {"r²SCAN": 114, "LAK": 86, "HSE06": 104}, "principal_values_MHz": {"r²SCAN": [113, 114, 116], "LAK": [85, 86, 87], "HSE06": [103, 104, 106]}}], "ESR_pattern's_standard_deviation_mT": {"whole": {"r²SCAN": 19.4, "LAK": 15.0, "HSE06": 17.4}, "without_the_nucleus_that_adds_most": {"r²SCAN": 15.5, "LAK": 12.2, "HSE06": 13.7}}, "run_times": ["r²SCAN single point with spin, and hyperfine couplings, in VASP (156 atoms): 1,364 s on 16 vCPUs (Intel Xeon).", "LAK single point with spin, and hyperfine couplings, in VASP (156 atoms): 2,599 s on 16 vCPUs (AMD EPYC).", "HSE06 single point with spin, and hyperfine couplings, in VASP (156 atoms): 2,623 s on 32 vCPUs (Intel Xeon)."]}